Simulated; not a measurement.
{"formula": "Y2MgPd2", "space_group": "Immm", "property": "optical response and colour of a metal", "method": {"name": "r²SCAN", "program": "dft", "known_error": "In our tests on 21 metals, its reflectance near 633 nm missed the measured one by 4 percentage points in the median, but by 19 to 28 in copper, TiN and AuAl₂, and in an earlier test by 38 in VN."}, "notes": ["The spectrum is that of independent particles, without local fields or spin–orbit coupling. The free electrons' damping isn't calculated, but taken as 0.1 eV. The transitions between bands are smeared by 0.1 eV, and their lifetimes, which would smooth peaks and dips, are left out.", "A reflectance is a flat surface's at normal incidence, and the colour is that of its mirror reflection in daylight. They and ε are means over polarisations. The film is free-standing and has that mean ε, and the sunlight is AM1.5G. The sphere is far smaller than the wavelength, and a value for a range is a mean over photon energy. The dip is the lowest clear local minimum from 390 to 750 nm, and its place is only rough.", "The lowest plasmon is taken as the first energy at which ε₁ rises through zero with an ε₂ under 2, or under 5 if that zero is sharp. The strongest peak of energy loss can lie far higher. Over 8 eV ε₁ often grazes zero, so the plasmon can be many eV wide, and another zero could have counted. Its energy hasn't been tested against measurement."], "caution": "The crystal's structure or ground state is in some doubt; see the notes after the results.", "structure": {"cell": {"a": 4.462, "b": 5.869, "c": 8.356}, "sites": [["Y", "4i", 0, 0, 0.2965], ["Mg", "2b", 0, 0.5, 0.5], ["Pd", "4g", 0, 0.2684, 0]], "relaxed_in": "r²SCAN", "starting_structure": "a calculated one from the Alexandria database"}, "values": {"unscreened_plasma_energy_of_free_electrons_eV": 4.12, "least_unscreened_plasma_energy_over_polarisations_eV": 3.14, "polarisation_of_plasmon_and_onset": "along a", "lowest_plasmon_eV": 11.35, "interband_onset_eV": null, "reflectance_percent": {"450 nm": 37, "550 nm": 55, "633 nm": 62, "650 nm": 62}, "permittivity_at_633_nm": {"ε1": -7.0, "ε2": 12}, "dip_in_reflectance": {"wavelength_nm": 420, "reflectance_percent": 35}, "interband_ε2": {"0.5 eV": 54, "0.75 eV": 51, "1 eV": 37, "1.25 eV": 25, "1.5 eV": 18, "2 eV": 11, "3 eV": 6.0, "5 eV": 5.8}, "plasmonic_quality_−ε1/ε2_at_633_nm": 0.59, "colour_CIELAB": {"L*": 79, "a*": -1, "b*": 18, "C*": 18}, "sunlight_absorbed_by_an_opaque_piece_percent": 39, "daylight_through_a_10_nm_film_percent": 40, "width_of_hyperbolic_range_eV": 0.0, "absorption_of_a_small_sphere_in_water_um2_per_um3": {"400 to 700 nm": 28, "700 to 1350 nm": 5.7}, "mean_interband_ε2_from_800_to_2500_nm": 36}, "ground_state": {"method": "r²SCAN", "program": "dft", "energy_above_hull_meV_per_atom": 36, "magnetic_order": "none"}, "notes_on_the_results": {"notes": ["The free electrons' plasma energy is 4.12 eV (5.4 along a, 3.1 along b and 3.5 along c). The plasmon is given for light polarised along a, where the crystal conducts best. That polarisation's ε₁ first rises through zero at 2.65 eV, but with an ε₂ of 4.1 that is too damped to count as a plasmon. With such a loss a zero counts only if its width is under a fifth of its energy, and this one's width is 0.83 eV. The lowest zero that is sharp, or has little loss, is the plasmon at 11.35 eV.", "Up to 8 eV, the mean ε₂ of the transitions between bands has local peaks of 10 at 3.8 eV and 5.4 at 6.1 eV. For light polarised along a, the ε₂ of the transitions between bands is already over 1 at 0.3 eV, the lowest energy that is looked at, so no onset is given. A clear window, in which it stays under 1 just above the plasmon, is looked for only where the plasmon lies under 5 eV.", "At 633 nm, by axis, ε is −7.7 + 6.7i along a, −9.0 + 16i along b and −4.4 + 13i along c. Depending on the polarisation, it reflects 67% along a, 63% along b and 55% along c, a contrast of 12 points.", "Between 0.5 and 5 eV, a small sphere of it in water absorbs with its most prominent peak at 2.56 eV, where its cross-section for each volume is 38 μm² per μm³ and ε is −1.0 + 4.2i for the polarisation that absorbs most. By 5 eV that cross-section has risen further, to 82. The sphere's plasmon needs ε₁ near −3.5 and a small ε₂.", "From 2.66 eV to 4.12 eV, ε₁ is negative for one polarisation and positive for another, and that is the widest of several such stretches. But to count as hyperbolic it has to be larger in size than ε₂ in both, and no such range is 0.05 eV wide. Within that stretch it comes nearest at 3.08 eV, where ε is 2.8 + 5.4i along a, −4.7 + 6.8i along b and 4.2 + 5.8i along c.", "The remaining notes are on the crystal's structure and ground state.", "Another structure of this formula, one from the Materials Project in space group P4/mbm, lies 34 meV per atom below the crystal."]}, "run_times": {"this_property": ["r²SCAN single point with independent-particle optics (5 atoms, 576 k-points, 288-point k-mesh for the optics, 87 bands, k·p interpolation between the k-points): 84 s on 4 vCPUs (Intel Xeon)."]}}